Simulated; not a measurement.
{"material": "amorphous Si₇₄Y₁₅Ca₁₁ oxynitride with 48% N", "nominal_atomic_percent": {"Ca": 4.46, "N": 28.52, "O": 30.89, "Si": 30.04, "Y": 6.09}, "how_its_cells_were_made": "The learned potential PET-MAD-S 1.6 cooled 6 melts of about 99 atoms (starting temperature 3500 to 4000 K) at 77 to 88 K/ps, with its pressure corrected to DFT's, to 45% of their starting temperature, and then to 300 K in a few ps. VASP, in r²SCAN+rVV10 without spin, then relaxed each glass's atoms and volume at 0 K. Springs kept the hot anions from pairing. So fast a quench leaves more disorder than a real glass has, and the composition may really crystallise or unmix.", "cell": "Number 2 of 6. One cell's values scatter about the glass's.", "atoms_in_the_cell": {"Ca": 5, "N": 28, "O": 30, "Si": 29, "Y": 6}, "structure": {"method": "A learned potential's quench, last relaxed in r²SCAN+rVV10 by our DFT code.", "cubic_cell_side_angstrom": 10.717, "positions_angstrom": {"Ca": [[10.51, 6.03, 2.73], [4.22, 6.98, 1.33], [10.0, 0.11, 9.45], [10.71, 4.57, 6.68], [4.2, 8.38, 5.76]], "N": [[3.81, 2.53, 4.43], [3.99, 4.1, 6.8], [5.63, 2.62, 2.09], [1.67, 8.96, 5.78], [1.82, 0.34, 7.82], [3.36, 9.25, 8.0], [6.1, 9.72, 6.11], [3.44, 4.25, 9.52], [1.18, 0.93, 5.13], [5.96, 0.89, 4.11], [1.91, 4.46, 4.61], [0.44, 8.77, 8.45], [8.33, 3.44, 8.85], [10.42, 0.48, 2.59], [7.61, 6.46, 4.1], [7.83, 1.13, 2.19], [7.26, 1.34, 7.44], [10.46, 4.41, 10.36], [6.0, 5.03, 8.33], [1.84, 2.94, 6.96], [6.76, 7.6, 1.34], [8.16, 6.18, 9.62], [5.89, 2.79, 9.93], [0.01, 7.17, 10.7], [7.47, 9.22, 3.64], [10.12, 1.9, 0.23], [8.46, 0.49, 5.19], [5.91, 5.04, 0.45]], "O": [[3.97, 4.71, 2.72], [9.11, 7.99, 5.87], [4.96, 8.02, 10.01], [8.73, 5.85, 1.23], [7.58, 9.43, 8.37], [0.78, 9.66, 0.63], [1.54, 4.1, 2.04], [4.05, 6.81, 7.68], [2.18, 6.56, 2.66], [7.76, 0.91, 9.97], [9.65, 2.93, 2.82], [9.99, 8.21, 2.39], [5.35, 7.11, 3.48], [5.48, 10.56, 1.42], [1.98, 1.3, 1.58], [5.31, 10.7, 8.64], [10.16, 1.31, 7.3], [8.98, 9.2, 0.0], [10.01, 5.68, 4.89], [5.46, 6.17, 5.83], [0.22, 6.21, 8.25], [8.29, 5.76, 6.95], [5.99, 4.28, 4.13], [8.92, 3.04, 5.87], [4.2, 1.03, 6.57], [3.63, 10.38, 4.5], [2.48, 7.27, 9.67], [1.67, 9.74, 3.15], [3.51, 1.8, 8.86], [8.03, 3.44, 0.78]], "Si": [[6.96, 7.8, 3.01], [6.42, 3.35, 0.74], [9.38, 1.54, 1.78], [4.86, 5.49, 7.19], [1.06, 1.37, 6.76], [6.54, 10.43, 7.55], [4.78, 3.42, 3.31], [2.0, 10.19, 4.7], [8.75, 6.49, 5.39], [1.12, 10.66, 1.89], [5.13, 4.33, 9.69], [9.25, 3.24, 10.37], [9.68, 5.86, 10.53], [1.66, 9.39, 7.43], [2.4, 5.05, 3.09], [6.06, 5.91, 4.37], [3.21, 3.24, 8.13], [4.47, 0.99, 4.97], [2.88, 3.54, 5.61], [6.19, 0.92, 2.34], [8.7, 1.55, 6.5], [7.71, 5.01, 8.38], [3.8, 7.9, 8.91], [7.25, 6.22, 0.5], [7.0, 10.33, 4.82], [10.22, 8.58, 0.83], [0.91, 7.32, 9.22], [3.68, 0.32, 8.03], [7.18, 2.06, 9.01]], "Y": [[7.86, 2.64, 3.98], [9.76, 9.61, 4.13], [1.59, 3.08, 0.15], [0.95, 2.38, 3.41], [9.06, 7.89, 8.05], [6.7, 9.64, 10.59]]}}, "density": {"method": "The volume that VASP's r²SCAN+rVV10 gave after the learned potential's quench.", "known_error": "It was 4% from the measured density (root mean square) in 45 oxide glasses and dense films.", "g_per_cm3": 3.26}, "thermal_conductivity": {"method": "Calculated by the harmonic theory of Allen and Feldman, in r²SCAN+rVV10 without spin, by our plane-wave PAW DFT code. That relaxed the cell's atoms again at its volume, to 0.003 eV/Å, and found its force constants by perturbation theory, at 500 eV and Γ. They were interpolated to 4×4×4 wavevectors, with the long-ranged forces of the Born charges. A mode's diffusivity sums its couplings to the others by the heat flux, and we gave that sum's delta function a Gaussian's standard deviation of 1.5 meV, which is four spacings of the lower half of the modes. The modes have Bose–Einstein statistics, and the structure is frozen at every temperature. Anharmonicity, the long free paths of sound waves, any electrons' heat and a film's interfaces are left out.", "known_error": "It usually reads low, and it failed its check on films. For about 55 bulk oxide glasses at room temperature, it gave a median 0.8 of the measured value, and 0.65 to 1.1 for eight in ten. About a quarter of those were measured as diffusivities, which we multiplied by our own heat capacities. For 19 oxide and nitride films the median was 0.8 too, but that range was 0.5 to 1.6, and it predicted the changes between one laboratory's films no better than assuming none. In–Zn and In–Ga–Zn oxides read 0.45 to 0.75, and no oxide of Hf or Zr could be checked. Other temperatures are nearly unchecked, and the cold values can be much lower still, as Si₃N₄'s was at 100 K.", "at_300_k_w_per_m_k": 0.847, "along_x_y_and_z_at_300_k_w_per_m_k": [0.813, 0.842, 0.886], "by_temperature_w_per_m_k": {"100 K": 0.379, "150 K": 0.553, "200 K": 0.681, "250 K": 0.775, "300 K": 0.847, "400 K": 0.944, "500 K": 1.0, "600 K": 1.04}}, "dielectric_response": {"method": "Perturbation theory in r²SCAN+rVV10 by our DFT code, on a shifted 2×2×2 mesh, with the ions' part from the harmonic modes at Γ. One soft mode can dominate that part in a cell.", "known_error": "These weren't themselves checked against measurements. In 356 oxide cells both constants were a median 2% above those of a method in VASP, whose static constant erred by about 25% against measured oxides. That one was 1.6 to 1.8 times too high for five of nine films with much La or Zr, and only 0.4 to 0.6 of the four highest measured constants, those of Nb₂O₅, SrTa₂O₆, LaLuO₃ and a bismuth borate.", "electronic_dielectric_constant": 3.43, "static_dielectric_constant": 9.46, "mean_born_charges_e": {"Ca": 2.49, "N": -2.31, "O": -1.98, "Si": 3.1, "Y": 3.58}}, "run_times": ["r²SCAN+rVV10 relaxation, perturbation theory with a field and Allen–Feldman sums in our DFT code (98 atoms): 408 s on 16 vCPUs (AMD EPYC)."]}